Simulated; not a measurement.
{"material": "amorphous SiO₂/largely crystalline HfO₂ with an oxide layer of Th, at 10.9×10¹⁴ cations/cm²", "family": "thinner and thicker dipole layers between amorphous silica and largely crystalline hafnia", "design": {"dopant": "Th", "codopant": null, "share": 50, "cations": 12}, "added_cations_1e14_per_cm2": {"Th": 10.88}, "method": "Learned potentials made this structure. NEP89 quenched the two films, and PET-MAD relaxed them, and then, with every mass set to 25 u, melted the middle of the stack at 5000 K, held it at 3200 K for 4.5 ps, cooled it to 1400 K in 9 ps and then to 100 K, and relaxed it. r²SCAN at 500 eV (PAW, Γ point, dipole correction) then relaxed it for up to 12 steps, towards 0.12 eV/Å. Atoms tagged 0 stayed where the potentials put them, and those tagged 2 moved as one body. The undoped stacks' and crystalline oxides' values were calculated beforehand in the DFT code, with the same PAW files. A threshold shift is the vacuum step of a blank, which is the same stack with a layer of HfO₂, less this stack's. The blank's layer has as many cations as this one. What HSE06 adds to the blank is taken from a blank with eight. No cell was tested for whether bonds still join the silica to the hafnia.", "check_against_measurements": "At this dose the method failed its check. With La, Al and Y, mean shifts from the blank were 0.37 V off, where predicting no shift gives 0.29, though the three came out in the measured order. From the stack with no layer, which wasn't the check's zero, they were 0.20 V off. The measured values were interpolated or scaled from other doses, and the other elements and quantities are unchecked at this one. No measured shift was compared for Th.", "limits": "There is no silicon channel, gate metal or fixed charge, and the layer was put at the interface by hand. The potentials have no explicit long-range electrostatics. PET-MAD's energies favour large dipoles more than r²SCAN's do, so it probably exaggerates differences between layers. The slab's free faces can set its gap. The melt's height is fixed by an assumed volume for each oxide, which the added thickness mostly repeats.", "note": "This is one small glass. Its step scatters from glass to glass by 0.6 to 1.2 V, depending on the layer, so only the mean of many is a prediction. A state's shares are as the DFT code divides it among the atoms, and another division would give other shares.", "zero_of_the_shifts": "The blank only adds HfO₂ to HfO₂, which should shift nothing, yet its vacuum step lies 0.41 ± 0.05 V from that of the stack with no layer, for an unknown cause. So the zero of these shifts is unsure by about that much, and those from the blank were mostly more negative than the measured ones.", "threshold_shift_of_all_cells_V": {"mean": -0.515, "standard_error": 0.069, "cells": 127, "mean_from_the_stack_with_no_layer": -0.105}, "r2SCAN": {"vacuum_step_hafnia_less_silica_eV": -1.491, "slab_gap_eV": 4.409, "highest_filled_state_shares": {"O": 0.88, "Si": 0.0, "Hf": 0.01, "Th": 0.11}, "lowest_empty_state_shares": {"O": 0.4, "Si": 0.0, "Hf": 0.57, "Th": 0.03}, "threshold_shift_V": -0.319, "largest_force_left_eV_per_angstrom": 0.992, "dopants": {"Th": {"effective_coordination_number": 5.81, "oxygen_bond_angstrom": 2.347, "share_of_its_oxygens_on_Si": 0.36, "share_of_its_oxygens_on_Hf": 0.48}}, "Si_O_Si_bridges": 40, "oxygens_on_one_Si": 16, "O_O_bonds": 0}, "structure_from_the_learned_potentials": {"cell_angstrom": [10.5, 10.5, 31.0], "elements": "O Si Si Si O O O Si O O O Si Si O Si O Si Si Si O Si O O Si O O O Si Si O O O O O Si O O Si O O Si O O O O Si O O Si O O O O Si O Si O O O Si Si O O Si O O O O O O O O Hf O O Hf O O O O Hf O O Hf Hf O Hf O O O Hf O Hf O O O O O Hf O Hf O O O Hf O O Hf O O Hf Hf O O Hf O O O O Hf Hf O O O O Hf O Hf O O Hf O O O Hf O O O Hf O Hf O O Hf Th Th O O O O O Th O O O O Th O Th O O O Th O Th Th Th O O O O O Th O Th O O Th O O", "tags": "111000111110010001101110010110011100010110000011001010110000011100100001212122111212211222111112212121112212111121222211221111222212112222221121111111111111111111111111111111111111", "positions_angstrom": [[5.861, 0.289, 16.305], [4.21, 4.536, 11.204], [6.381, 7.401, 9.02], [1.159, 3.825, 5.832], [6.919, 7.622, 5.848], [6.469, 1.469, 6.069], [10.069, 4.093, 9.745], [9.065, 3.433, 10.862], [9.505, 7.446, 13.513], [7.754, 10.263, 11.038], [4.0, 10.23, 11.166], [8.874, 3.632, 6.157], [10.361, 4.846, 8.332], [8.923, 1.332, 17.556], [3.841, 4.795, 5.636], [1.033, 4.197, 7.418], [7.846, 0.888, 6.746], [7.37, 0.876, 9.9], [4.743, 9.98, 9.741], [4.77, 3.497, 5.237], [7.023, 5.644, 11.49], [9.798, 0.288, 13.115], [2.591, 9.07, 12.992], [8.081, 8.376, 6.731], [1.217, 0.791, 8.068], [5.8, 4.59, 11.559], [1.856, 8.238, 7.249], [9.002, 10.406, 18.331], [0.689, 10.336, 9.311], [8.982, 2.022, 6.451], [10.392, 9.069, 8.701], [4.29, 3.583, 19.624], [5.486, 8.52, 9.798], [3.4, 7.451, 15.471], [2.26, 1.358, 6.966], [3.602, 4.779, 7.235], [3.718, 9.927, 8.459], [0.042, 1.128, 11.928], [2.317, 4.683, 5.043], [10.281, 0.7, 10.35], [5.453, 1.815, 16.908], [7.567, 8.204, 8.291], [1.594, 2.268, 5.817], [10.159, 4.002, 5.206], [4.715, 6.122, 5.314], [6.066, 3.047, 6.12], [3.401, 3.657, 12.282], [5.742, 0.753, 9.717], [0.318, 7.854, 7.725], [0.245, 6.421, 8.498], [1.718, 9.576, 10.345], [8.157, 9.908, 6.19], [8.383, 4.695, 11.682], [4.162, 3.597, 8.177], [10.027, 2.683, 11.966], [6.66, 9.467, 15.671], [7.372, 3.883, 5.595], [3.384, 2.216, 7.778], [7.768, 0.681, 8.332], [3.17, 9.232, 7.083], [5.41, 7.195, 6.324], [4.017, 3.927, 9.72], [7.035, 6.321, 10.01], [2.489, 10.076, 11.693], [5.585, 6.609, 7.839], [2.811, 0.039, 6.189], [4.084, 1.276, 14.218], [9.612, 7.793, 6.604], [8.996, 4.578, 7.48], [4.389, 8.449, 6.392], [5.712, 3.369, 7.692], [9.285, 5.247, 18.3], [4.192, 0.084, 25.528], [4.218, 8.427, 21.02], [5.665, 0.085, 24.143], [8.216, 0.033, 21.805], [2.9, 8.841, 25.9], [8.185, 7.083, 23.949], [9.466, 8.815, 21.756], [1.783, 8.742, 22.231], [2.762, 3.511, 18.306], [8.188, 3.584, 23.95], [4.178, 0.44, 19.552], [4.192, 3.584, 25.531], [6.776, 5.337, 24.435], [9.467, 5.487, 21.573], [0.086, 5.307, 19.849], [5.66, 7.085, 24.141], [0.093, 1.834, 25.951], [0.093, 8.835, 25.954], [5.795, 1.985, 20.338], [6.42, 5.085, 18.037], [8.35, 3.629, 21.787], [4.455, 6.68, 18.601], [1.873, 5.287, 22.4], [2.939, 0.085, 23.942], [5.34, 8.833, 25.956], [6.928, 3.712, 20.276], [9.444, 3.584, 25.531], [1.249, 2.245, 14.843], [1.526, 5.338, 24.429], [1.793, 1.937, 22.218], [9.527, 1.719, 21.951], [4.4, 2.103, 21.806], [1.53, 1.836, 24.428], [0.408, 7.087, 24.138], [9.905, 9.526, 17.313], [6.78, 1.834, 24.436], [7.035, 1.936, 22.205], [1.627, 0.097, 20.321], [2.484, 0.12, 18.242], [8.113, 7.114, 21.798], [5.664, 3.585, 24.144], [7.043, 5.353, 22.298], [1.529, 8.837, 24.426], [0.413, 0.086, 24.137], [0.091, 5.336, 25.954], [5.338, 5.336, 25.957], [1.779, 10.46, 16.27], [3.076, 3.705, 21.795], [9.442, 7.085, 25.531], [8.19, 0.078, 23.95], [4.27, 5.444, 21.429], [9.639, 3.39, 20.062], [1.687, 3.675, 20.318], [0.499, 1.895, 20.565], [2.937, 3.587, 23.947], [9.447, 0.082, 25.53], [8.151, 5.337, 25.904], [8.153, 1.837, 25.906], [0.559, 8.72, 20.477], [2.897, 5.34, 25.9], [6.622, 0.138, 20.509], [1.551, 8.834, 18.612], [6.778, 8.835, 24.434], [2.933, 7.094, 23.945], [0.412, 3.587, 24.138], [2.901, 1.837, 25.899], [4.189, 7.086, 25.529], [5.341, 1.834, 25.957], [2.963, 6.967, 21.836], [7.032, 8.824, 22.365], [8.151, 8.834, 25.907], [5.684, 5.4, 19.901], [2.962, 6.666, 13.281], [8.002, 8.918, 12.867], [3.501, 4.59, 16.706], [1.461, 1.922, 18.454], [1.61, 6.886, 20.349], [9.607, 0.144, 19.853], [5.877, 9.136, 14.275], [5.541, 8.925, 19.114], [7.894, 5.698, 15.878], [3.874, 9.261, 17.485], [6.853, 7.054, 20.123], [9.299, 3.206, 15.587], [5.448, 5.787, 16.135], [8.171, 9.763, 15.181], [9.775, 5.486, 14.501], [7.704, 9.453, 18.471], [9.776, 7.354, 19.567], [5.972, 3.098, 16.054], [2.374, 7.072, 17.519], [1.478, 5.236, 14.0], [10.206, 0.948, 15.504], [3.638, 9.917, 15.08], [8.806, 7.366, 17.46], [0.1, 6.738, 16.243], [6.463, 8.137, 16.642], [6.278, 1.926, 18.307], [4.502, 5.317, 14.203], [3.817, 1.811, 17.136], [8.092, 3.548, 17.435], [7.024, 6.861, 12.544], [3.437, 0.014, 21.733], [3.639, 6.059, 11.31], [1.511, 5.121, 18.278], [3.173, 3.238, 14.431], [1.665, 0.921, 12.154], [7.937, 2.38, 10.33]]}, "structure_after_r2SCAN": {"cell_angstrom": [10.5, 10.5, 31.0], "elements": "O Si Si Si O O O Si O O O Si Si O Si O Si Si Si O Si O O Si O O O Si Si O O O O O Si O O Si O O Si O O O O Si O O Si O O O O Si O Si O O O Si Si O O Si O O O O O O O O Hf O O Hf O O O O Hf O O Hf Hf O Hf O O O Hf O Hf O O O O O Hf O Hf O O O Hf O O Hf O O Hf Hf O O Hf O O O O Hf Hf O O O O Hf O Hf O O Hf O O O Hf O O O Hf O Hf O O Hf Th Th O O O O O Th O O O O Th O Th O O O Th O Th Th Th O O O O O Th O Th O O Th O O", "tags": "111000111110010001101110010110011100010110000011001010110000011100100001212122111212211222111112212121112212111121222211221111222212112222221121111111111111111111111111111111111111", "positions_angstrom": [[5.715, 0.533, 15.886], [4.185, 4.816, 11.047], [6.352, 7.441, 9.025], [1.159, 3.825, 5.832], [6.919, 7.622, 5.848], [6.469, 1.469, 6.069], [10.067, 4.142, 9.758], [9.015, 3.49, 10.823], [9.686, 7.605, 13.059], [7.71, 10.365, 10.982], [3.973, 10.347, 11.104], [8.874, 3.632, 6.157], [10.361, 4.846, 8.332], [8.462, 1.6, 16.978], [3.841, 4.795, 5.636], [1.033, 4.197, 7.418], [7.846, 0.888, 6.746], [7.32, 0.964, 9.859], [4.749, 10.054, 9.71], [4.77, 3.497, 5.237], [6.966, 5.675, 11.531], [9.757, 0.399, 13.047], [2.435, 9.162, 12.794], [8.081, 8.376, 6.731], [1.217, 0.791, 8.068], [5.73, 4.624, 11.552], [1.856, 8.238, 7.249], [8.568, 10.837, 18.009], [0.635, 10.37, 9.271], [8.982, 2.022, 6.451], [10.392, 9.069, 8.701], [3.845, 3.789, 19.18], [5.52, 8.617, 9.779], [3.278, 7.653, 14.999], [2.26, 1.358, 6.966], [3.602, 4.779, 7.235], [3.718, 9.927, 8.459], [-0.017, 1.198, 11.834], [2.317, 4.683, 5.043], [10.203, 0.748, 10.276], [5.21, 2.053, 16.441], [7.567, 8.204, 8.291], [1.594, 2.268, 5.817], [10.159, 4.002, 5.206], [4.715, 6.122, 5.314], [6.066, 3.047, 6.12], [3.04, 4.303, 12.06], [5.699, 0.862, 9.65], [0.318, 7.854, 7.725], [0.245, 6.421, 8.498], [1.689, 9.641, 10.269], [8.157, 9.908, 6.19], [8.339, 4.729, 11.67], [4.162, 3.597, 8.177], [9.968, 2.743, 11.921], [6.516, 9.668, 15.388], [7.372, 3.883, 5.595], [3.384, 2.216, 7.778], [7.768, 0.681, 8.332], [3.17, 9.232, 7.083], [5.41, 7.195, 6.324], [4.018, 3.946, 9.704], [6.987, 6.407, 10.078], [2.445, 10.22, 11.569], [5.585, 6.609, 7.839], [2.811, 0.039, 6.189], [3.853, 1.421, 13.74], [9.612, 7.793, 6.604], [8.996, 4.578, 7.48], [4.389, 8.449, 6.392], [5.712, 3.369, 7.692], [8.999, 5.623, 17.856], [3.82, 0.36, 25.014], [3.813, 8.704, 20.582], [5.292, 0.361, 23.629], [7.738, 0.348, 21.316], [2.528, 9.117, 25.386], [7.813, 7.359, 23.435], [9.114, 9.237, 21.216], [1.397, 8.98, 21.728], [2.388, 3.664, 17.762], [7.816, 3.86, 23.436], [3.621, 0.725, 19.07], [3.82, 3.86, 25.017], [6.404, 5.613, 23.921], [9.127, 5.674, 21.135], [-0.244, 5.506, 19.408], [5.288, 7.361, 23.627], [-0.279, 2.11, 25.437], [-0.279, 9.111, 25.44], [5.358, 2.271, 19.88], [6.071, 5.273, 17.591], [7.961, 3.935, 21.305], [4.148, 6.946, 18.186], [1.508, 5.513, 21.899], [2.567, 0.361, 23.428], [4.968, 9.109, 25.442], [6.536, 3.965, 19.79], [9.072, 3.86, 25.017], [1.223, 2.739, 14.826], [1.154, 5.615, 23.915], [1.418, 2.161, 21.723], [9.178, 2.189, 21.641], [3.994, 2.341, 21.372], [1.158, 2.112, 23.914], [0.036, 7.364, 23.624], [9.874, 9.979, 17.496], [6.408, 2.11, 23.922], [6.644, 2.203, 21.695], [0.994, 0.336, 19.783], [1.998, 0.228, 17.75], [7.837, 7.429, 21.21], [5.292, 3.861, 23.63], [6.669, 5.675, 21.755], [1.156, 9.113, 23.913], [0.041, 0.362, 23.624], [-0.281, 5.612, 25.44], [4.966, 5.612, 25.443], [1.492, 10.55, 15.752], [2.678, 3.939, 21.258], [9.07, 7.361, 25.017], [7.818, 0.354, 23.436], [3.888, 5.676, 20.939], [9.183, 3.637, 19.462], [1.252, 3.836, 19.804], [-0.014, 2.156, 20.156], [2.565, 3.863, 23.433], [9.075, 0.358, 25.016], [7.779, 5.613, 25.39], [7.781, 2.113, 25.392], [0.237, 8.857, 19.985], [2.525, 5.617, 25.386], [6.038, 0.371, 20.09], [1.478, 8.834, 18.274], [6.406, 9.111, 23.92], [2.561, 7.37, 23.431], [0.04, 3.863, 23.624], [2.529, 2.114, 25.386], [3.817, 7.362, 25.015], [4.969, 2.11, 25.443], [2.616, 7.203, 21.349], [6.693, 9.075, 21.84], [7.779, 9.11, 25.393], [5.333, 5.685, 19.44], [2.704, 6.743, 12.838], [8.064, 8.975, 12.731], [3.246, 4.861, 16.314], [1.028, 2.098, 17.746], [1.19, 7.03, 19.945], [8.815, 0.904, 19.533], [5.883, 9.353, 13.926], [5.134, 9.163, 18.675], [7.705, 6.184, 15.519], [3.584, 9.56, 17.009], [6.513, 7.336, 19.596], [9.128, 3.647, 15.364], [5.292, 6.163, 15.687], [8.128, 9.643, 15.166], [9.579, 5.66, 14.206], [7.361, 9.775, 18.022], [9.277, 7.583, 19.329], [5.69, 3.3, 15.533], [2.062, 7.132, 16.902], [1.297, 5.486, 13.918], [10.196, 1.414, 15.34], [3.527, 10.07, 14.723], [8.578, 7.776, 17.07], [-0.106, 7.168, 15.948], [6.1, 8.393, 16.36], [5.932, 2.189, 17.884], [4.372, 5.566, 13.841], [3.569, 2.045, 16.565], [7.812, 3.848, 17.22], [7.087, 6.786, 12.677], [2.941, 0.303, 21.198], [3.878, 6.399, 10.967], [1.161, 5.278, 17.796], [3.199, 3.454, 14.2], [1.611, 1.063, 12.009], [7.883, 2.474, 10.26]]}, "run_times": ["melt and quench of 2 cells with the learned potential PET-MAD, 64 runs (180 atoms): 2,198 to 5,347 s each on 4 vCPUs (AMD EPYC, Intel Xeon).", "r²SCAN relaxation, 127 runs (180 atoms): 214 to 1,680 s each on 16 vCPUs (AMD EPYC, Intel Xeon).", "HSE06 single point, 4 runs (180 atoms): 546 to 1,137 s each on 16 vCPUs (AMD EPYC, Intel Xeon)."]}